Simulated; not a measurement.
{"formula": "Fe3Ni", "space_group": "P4/mmm", "property": "optical response and colour of a metal", "method": {"name": "r²SCAN", "program": "dft", "known_error": "In our tests on 21 metals, its reflectance near 633 nm missed the measured one by 4 percentage points in the median, but by 19 to 28 in copper, TiN and AuAl₂, and in an earlier test by 38 in VN."}, "notes": ["The spectrum is that of independent particles, without local fields or spin–orbit coupling. The free electrons' damping isn't calculated, but taken as 0.1 eV. The transitions between bands are smeared by 0.1 eV, and their lifetimes, which would smooth peaks and dips, are left out.", "A reflectance is a flat surface's at normal incidence, and the colour is that of its mirror reflection in daylight. They and ε are means over polarisations. The film is free-standing and has that mean ε, and the sunlight is AM1.5G. The sphere is far smaller than the wavelength, and a value for a range is a mean over photon energy.", "These are the figures of the magnetic order that is given, and can change much with that order. The plasma energy and colour can be far off if the moments are false.", "The lowest plasmon is taken as the first energy at which ε₁ rises through zero with an ε₂ under 2, or under 5 if that zero is sharp. The strongest peak of energy loss can lie far higher. Over 8 eV ε₁ often grazes zero, so the plasmon can be many eV wide, and another zero could have counted. Its energy hasn't been tested against measurement.", "The remaining notes are on the crystal's structure and ground state.", "r²SCAN puts the magnetic metals Cr, Fe and Co too low in energy beside many of their compounds, so one that has been made can seem unstable, most of all where that element is among its competing phases.", "r²SCAN can give a metal moments that are too large, or that the real one lacks, and can choose the wrong order."], "structure": {"cell": {"a": 3.989, "c": 2.911}, "sites": [["Fe", "1a", 0, 0, 0], ["Fe", "2e", 0, 0.5, 0.5], ["Ni", "1c", 0.5, 0.5, 0]], "relaxed_in": "r²SCAN", "starting_structure": "a guess, made by putting other elements into another crystal's structure, and relaxing or resizing it with learned potentials"}, "values": {"unscreened_plasma_energy_of_free_electrons_eV": 6.44, "least_unscreened_plasma_energy_over_polarisations_eV": 6.27, "polarisation_of_plasmon_and_onset": "none, as they are those of the mean ε", "lowest_plasmon_eV": 8.77, "interband_onset_eV": null, "reflectance_percent": {"450 nm": 54, "550 nm": 55, "633 nm": 56, "650 nm": 57}, "permittivity_at_633_nm": {"ε1": -3.7, "ε2": 16}, "interband_ε2": {"0.5 eV": 38, "0.75 eV": 38, "1 eV": 39, "1.25 eV": 24, "1.5 eV": 22, "2 eV": 16, "3 eV": 14, "5 eV": 5.9}, "plasmonic_quality_−ε1/ε2_at_633_nm": 0.23, "colour_CIELAB": {"L*": 79, "a*": -1, "b*": 1, "C*": 1}, "sunlight_absorbed_by_an_opaque_piece_percent": 34, "daylight_through_a_10_nm_film_percent": 24, "width_of_hyperbolic_range_eV": 0.0, "absorption_of_a_small_sphere_in_water_um2_per_um3": {"400 to 700 nm": 16, "700 to 1350 nm": 4.6}, "mean_interband_ε2_from_800_to_2500_nm": 33}, "ground_state": {"method": "r²SCAN", "program": "dft", "energy_above_hull_meV_per_atom": 25, "magnetic_order": "ferromagnetic"}, "notes_on_the_results": {"notes": ["The free electrons' plasma energy is 6.44 eV (6.3 across c and 6.8 along c). The mean ε₁ first rises through zero at 7.08 eV, but with an ε₂ of 2.8 that is too damped to count as a plasmon. With such a loss a zero counts only if its width is under a fifth of its energy, and this one's width is 1.53 eV. The lowest zero that is sharp, or has little loss, is the plasmon at 8.77 eV. By axis, the lowest plasmons are: none under 8 eV (a zero at 7.05 eV is too damped) across c and 7.15 eV (a zero at 3.29 eV is too damped) along c.", "Up to 8 eV, the mean ε₂ of the transitions between bands has a local peak of 5.8 at 7.5 eV. It is already over 1 at 0.3 eV, the lowest energy that is looked at, so no onset is given. A clear window, in which it stays under 1 just above the plasmon, is looked for only where the plasmon lies under 5 eV.", "At 633 nm, depending on the polarisation, it reflects 53% across c and 61% along c, a contrast of 8 points.", "The absorption of a small sphere of it in water has no strong, clear peak between 0.5 and 5 eV, but rises to 90 μm² per μm³ by 5 eV. The sphere's plasmon needs ε₁ near −3.5 and a small ε₂.", "From 3.30 eV to 3.48 eV, ε₁ is negative for one polarisation and positive for another, and that is the widest of several such stretches. But to count as hyperbolic it has to be larger in size than ε₂ in both, and no such range is 0.05 eV wide. Within that stretch it comes nearest at 3.40 eV, where ε is −3.4 + 15i across c and 0.51 + 15i along c."]}, "run_times": {"this_property": ["r²SCAN single point with independent-particle optics (4 atoms, 4,536 k-points, 36 empty bands, spin-polarised): 87 min on 4 vCPUs (AMD EPYC)."]}}